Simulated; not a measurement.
{"formula": "CaFeNb2N4", "space_group": "Cmcm", "property": "magnetic ground state among collinear orders", "method": {"name": "r²SCAN", "program": "dft", "known_error": "On metals of V to Ni other than oxides and halides in our tests, it told rightly whether a magnet has a net moment or is an antiferromagnet in 82 of 96, made strong magnets' net moments 14% too large on average, and gave moments to 13 of 22 that have no magnetic order. Its competing phases and elements may have used any of our builds. Put on one zero, their energies agreed within 0.13 meV per atom in nine of ten, but about one magnetic run in fifty ended in another state."}, "notes": ["The moments are spins alone, and a site's is that within a sphere whose radius is about 0.4 of its atom's shortest bond.", "A label such as N3 counts that element's sites, in the structure's order.", "Plain r²SCAN's moments in the antiferromagnetic metals that we tested were about right where the measured ones are large, but 1 to 2 μB too high where those are about 2 μB or less. Plain r²SCAN also gives moments, small or large, to many metals that have no magnetic order."], "caution": "Some of these results are doubtful; see the notes after them.", "structure": {"cell": {"a": 3.125, "b": 10.7, "c": 10.813}, "sites": [["Ca", "4c", 0, 0.1066, 0.25], ["Fe", "4c", 0, 0.8405, 0.25], ["Nb", "8f", 0, 0.3694, 0.0481], ["N", "4a", 0, 0, 0], ["N", "4c", 0, 0.4405, 0.25], ["N", "8f", 0, 0.2717, 0.6115]], "relaxed_in": "r²SCAN", "starting_structure": "a calculated one from the Alexandria database"}, "values": {"magnetic_order": "antiferromagnetic", "kind_of_order_is_decided_in_this_method": true, "net_moment_μB_per_formula_unit": 0.0, "site_moments_μB": {"Fe": [2.22, -2.22], "Nb": [0.04, -0.04], "N3": [0.05, -0.05]}, "list_of_orders": [{"order": "the ground state's order (spins opposed in all of the Fe–Fe pairs at 3.16 Å, half at 5.58 Å and half at 6.46 Å)", "energy_meV_per_magnetic_atom": -11.6}, {"order": "parallel spins", "energy_meV_per_magnetic_atom": 0}, {"order": "spins opposed in none of the Fe–Fe pairs at 3.16 Å, all at 5.58 Å and all at 6.46 Å", "energy_meV_per_magnetic_atom": 5.1}, {"order": "spins opposed in half of the Fe–Fe pairs at 3.16 Å, 1/4 at 5.58 Å and half at 6.46 Å", "energy_meV_per_magnetic_atom": 12.7}]}, "ground_state": {"method": "r²SCAN", "program": "dft", "energy_above_hull_meV_per_atom": 34}, "notes_on_the_results": {"notes": ["By their coarse meshes of k-points, the list's energies can be several meV off.", "Spins are opposed in all of the Fe–Fe pairs at 3.13 Å. The spins form alternating (111) layers, 2.9 Å apart.", "This is the lowest state found from 13 collinear starts. The list's distances and energies, per Fe, are from rougher runs with fewer k-points, on the structure relaxed from parallel spins. With the two compared states relaxed and with the full k-points, this state lies 52 meV per Fe below parallel spins. The list leaves out further states, from +13.5 up.", "By our own fit to the orders' energies, the couplings compete. So a non-collinear order, which this search leaves out, is likely to be lower.", "In its magnetic order, a distortion shifts atoms by up to 0.01 Å, which is averaged out in the structure that is given.", "The ground state's bands, in r²SCAN, touch or overlap only slightly, and that functional can close a real gap."]}}